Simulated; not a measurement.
{"formula": "Mg2PdF8", "space_group": "C2/m", "property": "lattice thermal conductivity", "of": {"temperature_K": 300}, "method": {"name": "the phonons' Boltzmann equation with three-phonon, four-phonon and isotope scattering, and wave-like tunnelling between branches, on forces from r²SCAN", "program": "The DFT code, phono3py 4.13 and FourPhonon 1.3, with our own scripts for the force constants", "known_error": "In our test of r²SCAN near 300 K on 44 crystals that are bonded in three dimensions, it lay typically 13% above single crystals' measured values and 50% above polycrystals', and one in ten was off by a factor of 2."}, "notes": ["The crystal is taken as perfectly ordered, and any mixing of its elements on one kind of site, as in a solid solution, would usually lower the conductivity, and greatly if their masses differ widely.", "The conductivity is a mean over directions, for the perfect lattice as it is at 0 K, whether or not that survives to this temperature.", "The force constants were fitted to the forces in 128 randomly displaced supercells, with Born charges found by perturbation theory with r²SCAN.", "The strongest bonds set the cubic forces' share, which says little of a loosely held atom.", "The carriers' medians are weighted by the heat that each mode carries, and that of the free path needn't be the product of the other two. These medians follow whichever modes still carry the heat, so more scattering can raise them.", "Branches are counted from the lowest at each wavevector.", "The phonons' mesh has 770 wavevectors, and a listed mode's share of the heat is that of all its equivalent wavevectors together. The modes nearest Γ also stand for the longer waves that the mesh misses, so their shares, and those of the lowest frequencies, depend on the mesh.", "Tunnelling between branches is in the conductivity, and is left out of the shares of the heat and of the medians.", "An element's sites are numbered in the order in which the structure lists them.", "Wavevectors q are in the reciprocal axes of the conventional cell.", "The remaining notes are on the crystal's structure and ground state.", "In our tests on compounds of Rh, Ir, Pd, Pt or Au with oxygen or a halogen, the gap in r²SCAN was typically 30 to 50% narrower than HSE06's, which may itself be too wide."], "structure": {"cell": {"a": 9.241, "b": 6.746, "c": 4.086, "beta": 91.62}, "sites": [["Mg", "4i", 0.3802, 0, 0.2372], ["Pd", "2a", 0, 0, 0], ["F", "4i", 0.1707, 0, 0.2739], ["F", "4i", 0.4044, 0, 0.7397], ["F", "8j", 0.1004, 0.2038, 0.7707]], "relaxed_in": "r²SCAN", "starting_structure": "a calculated one from the Alexandria database"}, "values": {"conductivity_W_per_m_K": 6.2, "conductivity_by_axis_W_per_m_K": {"a": 5.3, "b": 7.5, "c": 5.7}, "isotopically_pure_conductivity_W_per_m_K": 6.2, "conductivity_in_100_nm_grains_W_per_m_K": 4.4, "conductivity_by_axis_within_one_100_nm_grain_W_per_m_K": {"a": 3.4, "b": 5.3, "c": 4.5}, "frequency_below_which_heat_is_carried_in_100_nm_grains_cm-1": {"50%": 82, "90%": 251}, "percent_of_heat_by_the_lowest_three_branches_in_100_nm_grains": 59, "lattice_thermal_diffusivity_mm2_per_s": 2.1, "isochoric_heat_capacity_MJ_per_m3_K": 2.88, "heat_carriers": {"median_free_path_nm": 27, "median_speed_km_per_s": 2.7, "median_lifetime_ps": 9.0, "percent_of_heat_capacity_that_carries_half_the_heat": 1.1}, "frequency_below_which_heat_is_carried_cm-1": {"50%": 59, "90%": 212}, "percent_of_heat_by_frequency_cm-1": {"0 to 50": 39, "50 to 100": 32, "100 to 150": 11, "150 to 200": 7, "200 to 250": 4, "250 to 300": 3, "over 300": 4}, "percent_of_heat_by_branch": {"1": 29, "2": 27, "3": 14, "4": 8, "5": 3, "6": 4, "7 to 33": 15}, "modes_that_carry_the_most_heat": [{"branch": 1, "at": "q = (0, 1/7, 0)", "equivalent_wavevectors": 2, "frequency_cm-1": 16, "speed_km_per_s": 2.3, "lifetime_ps": 220, "percent_of_heat": 3.0}, {"branch": 2, "at": "q = (1/5, 0, 0)", "equivalent_wavevectors": 2, "frequency_cm-1": 17, "speed_km_per_s": 2.4, "lifetime_ps": 200, "percent_of_heat": 3.0}, {"branch": 1, "at": "q = (0, 1/7, 1/11)", "equivalent_wavevectors": 4, "frequency_cm-1": 24, "speed_km_per_s": 3.0, "lifetime_ps": 60, "percent_of_heat": 2.5}, {"branch": 2, "at": "q = (0, 1/7, 0)", "equivalent_wavevectors": 2, "frequency_cm-1": 21, "speed_km_per_s": 2.9, "lifetime_ps": 97, "percent_of_heat": 2.2}, {"branch": 1, "at": "q = (0, 0, 1/11)", "equivalent_wavevectors": 2, "frequency_cm-1": 17, "speed_km_per_s": 3.1, "lifetime_ps": 74, "percent_of_heat": 2.0}, {"branch": 3, "at": "q = (1/5, 0, 0)", "equivalent_wavevectors": 2, "frequency_cm-1": 42, "speed_km_per_s": 5.6, "lifetime_ps": 22, "percent_of_heat": 1.9}, {"branch": 2, "at": "q = (0, 0, 1/11)", "equivalent_wavevectors": 2, "frequency_cm-1": 20, "speed_km_per_s": 2.7, "lifetime_ps": 87, "percent_of_heat": 1.9}, {"branch": 1, "at": "q = (1/5, 1/7, 0)", "equivalent_wavevectors": 4, "frequency_cm-1": 25, "speed_km_per_s": 2.6, "lifetime_ps": 58, "percent_of_heat": 1.8}], "heat_capacity_weighted_anharmonic_linewidth_percent_of_frequency": 2.5, "cubic_forces_at_classical_thermal_displacements_percent_of_harmonic": 17, "four_phonon_percent_of_heat_carrying_phonons_scattering": 13, "tunnelling_percent_of_conductivity": 7}, "ground_state": {"method": "r²SCAN", "program": "dft", "energy_above_hull_meV_per_atom": 70, "magnetic_order": "none"}, "notes_on_the_results": {"notes": ["The conductivity would be 19% higher without four-phonon scattering, and 1% lower in the relaxation-time approximation.", "Our own correction for the longest sound waves, which phono3py's mesh samples poorly, gives 12% of the conductivity.", "The grains' walls are taken to scatter every phonon. The conductivity in grains includes 0.43 W/(m K) of tunnelling, which was calculated again with the walls' scattering added to the modes' widths. The values by axis within one grain include tunnelling.", "Tunnelling isn't calculated again for the mean values without four-phonon scattering and with one isotope of each element, but is held at 0.42 W/(m K).", "By the fitted force constants, the lowest optical mode at Γ is 81 cm⁻¹, with 99% of its kinetic energy on F (58% on F3 and 35% on F1); and the lowest mode of the waves that double the cell, at the zone-boundary point q = (1, 0, 0), is 49 cm⁻¹, moving the atoms mostly along c, with 49% of its kinetic energy on F (30% on F3 and 13% on F1) and 43% on Pd. A mode can be low because its atoms are heavy, so these shares needn't show which atom is held most loosely.", "A separate calculation of its harmonic spectrum, by frozen waves, found no imaginary mode at its own wavevectors."]}, "run_times": {"this_property": ["Drawing of randomly displaced supercells: 2 s on 4 vCPUs (AMD EPYC).", "r²SCAN single point, 104 runs: from 10 s (33 atoms, 2×2×2 k-mesh) to 43 s (55 atoms, 6 k-points) on 4 vCPUs (Intel Xeon), summing to 45 min.", "r²SCAN single point, 28 runs (55 atoms): from 8 s (2×2×2 k-mesh) to 22 s (12 k-points) on 16 vCPUs (Intel Xeon), summing to 5.4 min.", "r²SCAN DFPT permittivity and Born charges with their ground state (11 atoms, 120 k-points, further k-points of its own for the field's response): 26 s on 16 vCPUs (Intel Xeon).", "phono3py and FourPhonon, phonon Boltzmann transport with three-phonon scattering and randomly sampled four-phonon processes, after a fit of force constants to given forces (11 atoms, 770 three-phonon q-points): 4.5 min on 16 vCPUs (AMD EPYC).", "Together these used 5.8 vCPU-hours."]}}